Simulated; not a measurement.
{"formula": "SrHfSiO5", "space_group": "C2/c", "property": "effective masses", "method": {"name": "r²SCAN without spin–orbit coupling or phonons, as the bare bands' conductivity masses, averaged over each edge's carriers at 300 K", "program": "The DFT code and BoltzTraP2 26.3.1", "known_error": "In our tests against HSE06 with spin–orbit coupling, r²SCAN's mean masses were 8% off for the electrons of 12 semiconductors and 13% off for the holes of nine, which were mostly too light."}, "notes": ["A carrier's mass is the harmonic mean over directions.", "The distance to the next band is the least at one k-point, among the states within 0.1 eV of the edge.", "Values are capped at 50 mₑ. A heavier mass is only rough, and the interpolation's noise can make it far too light.", "Coordinates of k are in the reciprocal axes of the conventional cell.", "The remaining notes are on the crystal's structure and ground state.", "The gap in r²SCAN is typically 20 to 30% too narrow, by our tests."], "values": {"electron_mass_mₑ": 0.87, "electron_masses_by_direction_mₑ": {"at 11° from the normal to the ab plane": 0.73, "along b": 0.94, "at 11° from a": 0.99}, "electron_density_of_states_mass_mₑ": 0.82, "effective_density_of_conduction_states_at_300_K_per_cm3": 1.8e+19, "conduction_bottom_at": "Γ", "distance_to_the_next_conduction_band_eV": 0.33, "hole_mass_mₑ": 1.4, "hole_masses_by_direction_mₑ": {"along c": 0.49, "normal to the bc plane": 28, "along b": "over 50"}, "hole_density_of_states_mass_mₑ": 8.0, "effective_density_of_valence_states_at_300_K_per_cm3": 5.7e+20, "valence_top_at": "near k = (0.48, 0.04, −0.02)", "distance_to_the_next_valence_band_eV": 0.03}, "structure": {"cell": {"a": 6.871, "b": 9.138, "c": 7.437, "beta": 113.7}, "sites": [["Sr", "4e", 0, 0.334, 0.25], ["Hf", "4a", 0, 0, 0], ["Si", "4e", 0, 0.6833, 0.25], ["O", "4e", 0, 0.0766, 0.25], ["O", "8f", 0.0956, 0.2129, 0.6234], ["O", "8f", 0.1809, 0.4265, 0.9016]], "relaxed_in": "r²SCAN", "starting_structure": "a calculated one from the Alexandria database"}, "ground_state": {"method": "r²SCAN", "program": "dft", "energy_above_hull_meV_per_atom": 8, "magnetic_order": "none"}, "notes_on_the_results": {"notes": ["Holes, whose edge lies at a point near k = (0.48, 0.04, −0.02): 0.49 mₑ along c, 27.9 normal to the bc plane and 66 along b, with a harmonic mean of 1.44. Their density-of-states mass, with all bands and valleys, is 7.98 mₑ. At the edge's own wavevector, the next band lies 0.17 eV lower. Among the states within 0.1 eV of the edge, that vertical distance falls to about 0.03 eV."]}, "run_times": {"this_property": ["r²SCAN single point with band energies, 5 runs (16 atoms, 45 k-points): from 9 s (bands at 88 k-points) to 48 s (bands at 320 k-points) on 16 vCPUs, summing to 2.1 min.", "r²SCAN single point with band energies (16 atoms, 45 k-points, bands at 1 k-point): 9 s on 4 vCPUs (AMD EPYC).", "BoltzTraP2, band interpolation and Boltzmann transport (16 atoms, 7 bands, 594 irreducible k-points): 9 s on 4 vCPUs (Intel Xeon).", "Together these used 34 vCPU-minutes."]}}